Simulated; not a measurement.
{"formula": "Ca2Ge2Bi", "space_group": "P4/mbm", "property": "plasma frequency and Fermi velocity", "method": {"name": "r²SCAN+rVV10", "program": "The DFT code and BoltzTraP2 26.3.1", "known_error": "In our tests on 28 metals, its plasma frequencies missed the measured ones by 13% in the median and were mostly too high, most of all in the magnets Fe and FeSn, at 1.7 and 2.6 times the measured."}, "notes": ["BoltzTraP2 interpolated the bands from 216 irreducible k-points. The sums over the Fermi surface are at 300 K, without spin–orbit coupling. The plasma frequency is Drude's, unscreened. All electrons are taken to have one mean free path λ, which isn't calculated. Correlations that make electrons heavier are left out."], "values": {"plasma_frequency_eV": 3.79, "rms_fermi_velocity_1e5_m_per_s": 8.33, "resistivity_times_mean_free_path_1e-16_ohm_m2": 29.5, "lowest_plasma_frequency_eV": 3.49, "highest_plasma_frequency_eV": 4.34, "resistivity_times_mean_free_path_along_best_axis_1e-16_ohm_m2": 20.0, "resistivity_times_mean_free_path_along_worst_axis_1e-16_ohm_m2": 38.6}, "structure": {"cell": {"a": 7.62, "c": 4.37}, "sites": [["Ca", "4g", 0.1778, 0.6778, 0], ["Ge", "4h", 0.3853, 0.8853, 0.5], ["Bi", "2b", 0, 0, 0.5]], "relaxed_in": "r²SCAN+rVV10", "starting_structure": "a calculated one from the Alexandria database"}, "ground_state": {"method": "r²SCAN+rVV10", "program": "dft", "energy_above_hull_meV_per_atom": 50, "magnetic_order": "none"}, "notes_on_the_results": {"notes": ["The plasma frequency is 3.49 eV in the ab plane and 4.34 along c, with a root mean square of 3.79. On their own k-mesh, these sums have 0.20 states per eV and atom at the Fermi level.", "The resistivity times λ is 38.6 × 10⁻¹⁶ Ω m² in the ab plane and 20.0 along c, with a harmonic mean of 29.5."]}, "run_times": {"this_property": ["r²SCAN+rVV10 single point with band energies, 5 runs (10 atoms, 225 k-points): from 7 s (bands at 42 k-points) to 20 s (bands at 320 k-points) on 16 vCPUs, summing to 79 s.", "BoltzTraP2, band interpolation and Boltzmann transport, 3 runs (10 atoms, 6 bands): from 6 s (42 irreducible k-points) to 9 s (216 irreducible k-points) on 4 vCPUs (AMD EPYC), summing to 21 s.", "Together these used 22 vCPU-minutes."]}}